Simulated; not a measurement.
{"formula": "YZrTi", "space_group": "Pmmn", "property": "plasma frequency and Fermi velocity", "method": {"name": "r²SCAN", "program": "The DFT code and BoltzTraP2 26.3.1", "known_error": "In our tests on 28 metals, its plasma frequencies missed the measured ones by 13% in the median and were mostly too high, most of all in the magnets Fe and FeSn, at 1.7 and 2.6 times the measured."}, "notes": ["BoltzTraP2 interpolated the bands from 1458 irreducible k-points. The sums over the Fermi surface are at 300 K, without spin–orbit coupling, averaged over magnetic domains. The plasma frequency is Drude's, unscreened. All electrons are taken to have one mean free path λ, which isn't calculated. Correlations that make electrons heavier are left out.", "These are the figures of the magnetic order that is given, and can change much with that order."], "caution": "The crystal's structure or ground state is in some doubt; see the notes after the results.", "structure": {"origin_choice": 2, "cell": {"a": 3.229, "b": 5.056, "c": 8.863}, "sites": [["Y", "2a", 0.25, 0.25, 0.118], ["Zr", "2a", 0.25, 0.25, 0.7283], ["Ti", "2b", 0.25, 0.75, 0.5487]], "relaxed_in": "r²SCAN", "starting_structure": "a calculated one from the Alexandria database"}, "values": {"plasma_frequency_eV": 1.04, "rms_fermi_velocity_1e5_m_per_s": 1.94, "resistivity_times_mean_free_path_1e-16_ohm_m2": 100, "lowest_plasma_frequency_eV": 0.83, "highest_plasma_frequency_eV": 1.24, "resistivity_times_mean_free_path_along_best_axis_1e-16_ohm_m2": 85.9, "resistivity_times_mean_free_path_along_worst_axis_1e-16_ohm_m2": 126}, "ground_state": {"method": "r²SCAN", "program": "dft", "energy_above_hull_meV_per_atom": 137, "magnetic_order": "antiferromagnetic"}, "notes_on_the_results": {"notes": ["The plasma frequency is 1.24 eV along c, 1.01 along b and 0.83 along a, with a root mean square of 1.04. On their own k-mesh, these sums have 0.26 states per eV and atom at the Fermi level.", "The resistivity times λ is 85.9 × 10⁻¹⁶ Ω m² along c, 96.6 along b and 126 along a, with a harmonic mean of 100.", "The remaining notes are on the crystal's structure and ground state.", "Only some starts reach its moments, and DFT often gives such a metal moments that the real one lacks, so this one's may not be real.", "In its magnetic order, a distortion shifts atoms by up to 0.02 Å, which is averaged out in the structure that is given."]}, "run_times": {"this_property": ["r²SCAN single point with band energies, 9 runs (12 atoms, 300 k-points, spin-polarised): from 29 s (bands at 208 k-points) to 81 s (bands at 486 k-points) on 16 vCPUs, summing to 8.5 min.", "BoltzTraP2, band interpolation and Boltzmann transport, 4 runs (12 atoms, 24 bands): from 4 s (84 irreducible k-points) to 15 s (1,458 irreducible k-points) on 4 vCPUs (AMD EPYC), summing to 29 s.", "Together these used 2.3 vCPU-hours."]}}